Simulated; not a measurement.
{"material": "GaN with Li on 2.08% of the cation sites and Ti on 4.17% of the cation sites, stress-free", "series": ["GaN with 1 Li on cation sites and 2 X on cation sites, in a cell of 48 formula units, stress-free: the element X changes", "GaN with n Li on cation sites and 2n Ti on cation sites, in a cell of 48 formula units, stress-free: the number n changes"], "method": "Plane-wave PAW DFT in our DFT code, with static nuclei, in a neutral periodic cell of 48 formula units, Ga45Ti2LiN48. Structures were searched with the learned potential PET-MAD, which also proposed the steps, and relaxed on r²SCAN+rVV10's forces at the k-point (¼, ¼, ¼). Values in r²SCAN, PBEsol and LDA are each relaxed again in that functional, on its own lattice, and HSE06's are single points on the r²SCAN+rVV10 structures. Energies, gaps and charges are taken on four k-points that include Γ, after a search for lower electronic states, which also tries spin in the main method, and in the others if the gap is narrow. A gap is between the last filled and the first empty level there, a defect's included. The smooth cutoff is centred at 570 eV, or 510 eV in HSE06. The cell's size and c/a are free, and it keeps its hexagonal or cubic shape. The cations are in one fixed quasi-random arrangement. Coordinations are Hoppe's effective ones, with their weighted bond lengths. The layered structure is the wurtzite's own cell, relaxed with each column's mean buckling held at zero, so it needn't be a minimum. Rock salt and zinc blende have a quasi-random arrangement of their own. Two cells' levels are lined up by the mean electrostatic potential at their N atoms. There is no vibrational, surface or interface energy.", "known_errors": ["The checks against measurements give mean differences, for r²SCAN+rVV10 unless another method is named. Our marks were set beforehand. A value's is in brackets, and changes between compositions or stresses have to be within 50% of their size, with 80% going the right way.", "The lattice constant a, against AlScN and GaScN films: 0.8% off on 13 values (mark 1%); the changes are 31% off; 9 of 9 go the right way. This met our marks.", "The ratio c/a, against AlScN, AlBN, GaScN and ZnMgO films: 0.9% off on 20 values (mark 1.5%); the changes are 33% off; 12 of 12 go the right way. This met our marks.", "The HSE06 gap, against AlScN, AlBN, AlYN and ZnMgO films: 12% off on 13 values (mark 10%); the changes are 39% off; 7 of 8 go the right way. This missed our marks.", "The dopant's share past which rock salt is lower than wurtzite, against where it first appears in films: 33% off on 4 values (mark 25%). This missed our marks. It's 49% against 35 to 40% in AlScN, 37% against 58% in ZnMgO, and 19% against 30% in AlCrN.", "Other dopants weren't checked, nor the effects of vacancies or strain.", "VASP's r²SCAN+rVV10 differs by 1% on 7 energies (of 339 meV per formula unit on average).", "In undoped crystals, on 33 energies (of 350 meV per formula unit on average), the differences from the RPA are 3% for r²SCAN+rVV10, 5% for r²SCAN, 9% for PBEsol, 6% for LDA and 4% for HSE06.", "A doped cell's stress-free phases are searched twice, the second time harder. So a lower form may remain.", "Another quasi-random arrangement of the dopants changed 36 energies between phases by 5% on average, and 27 meV per formula unit at most."], "energy_over_the_wurtzite_phase_meV_per_formula_unit": {"layered hexagonal (held flat)": {"r²SCAN+rVV10": 418.9, "r²SCAN": 425.2, "PBEsol": 397.4, "LDA": 412.0, "HSE06": 420.8, "methods_agree_on_the_sign": "yes"}, "rock salt": {"r²SCAN+rVV10": 782.8, "r²SCAN": 838.0, "PBEsol": 751.5, "LDA": 765.5, "HSE06": 846.5, "methods_agree_on_the_sign": "yes"}, "zinc blende": {"r²SCAN+rVV10": 22.0, "r²SCAN": 22.3, "PBEsol": 19.2, "LDA": 18.5, "HSE06": 27.4, "methods_agree_on_the_sign": "yes"}}, "lowest_of_these": {"r²SCAN+rVV10": "wurtzite", "r²SCAN": "wurtzite", "PBEsol": "wurtzite", "LDA": "wurtzite", "HSE06": "wurtzite"}, "changes": {"from": "GaN, stress-free", "the layered hexagonal (held flat) phase's energy over the wurtzite phase's, in meV per formula unit": {"r²SCAN+rVV10": -71.3, "r²SCAN": -70.2, "PBEsol": -70.7, "LDA": -75.0, "HSE06": -68.9, "methods_agree_on_the_sign": "yes"}, "the rock salt phase's energy over the wurtzite phase's, in meV per formula unit": {"r²SCAN+rVV10": -108.5, "r²SCAN": -109.1, "PBEsol": -109.0, "LDA": -115.1, "HSE06": -108.6, "methods_agree_on_the_sign": "yes"}, "the zinc blende phase's energy over the wurtzite phase's, in meV per formula unit": {"r²SCAN+rVV10": 8.3, "r²SCAN": 8.3, "PBEsol": 7.6, "LDA": 7.7, "HSE06": 8.5, "methods_agree_on_the_sign": "yes"}, "the wurtzite phase's gap, in eV": {"r²SCAN+rVV10": -0.36, "r²SCAN": -0.36, "PBEsol": -0.35, "LDA": -0.37, "HSE06": -0.35, "methods_agree_on_the_sign": "yes"}, "the wurtzite phase's last filled and first empty levels, in eV": {"HSE06": [0.41, 0.06]}}, "phases": {"wurtzite": {"search": "PET-MAD relaxed 51 starts, of which 51 kept this phase, and r²SCAN+rVV10 refined 2.", "r²SCAN+rVV10": {"a_A": 3.183, "c_A": 5.171, "c_over_a": 1.624, "mean_u": 0.3774, "least_and_most_buckling_of_a_column_A": [0.6, 0.66], "volume_per_cation_site_A3": 22.69, "by_element": {"Ga": {"coordination": 4.0, "bond_A": 1.944, "bader_charge_e": 1.67}, "Ti": {"coordination": 4.0, "bond_A": 1.925, "bader_charge_e": 2.05}, "Li": {"coordination": 4.0, "bond_A": 2.022, "bader_charge_e": 0.87}, "N": {"coordination": 4.0, "bond_A": 1.945, "bader_charge_e": -1.67}}}, "r²SCAN": {"a_A": 3.191, "c_A": 5.182}, "PBEsol": {"a_A": 3.189, "c_A": 5.181}, "LDA": {"a_A": 3.159, "c_A": 5.136}, "gap_eV": {"r²SCAN+rVV10": 2.01, "r²SCAN": 2.0, "PBEsol": 1.54, "LDA": 1.76, "HSE06": 2.91}}, "layered hexagonal (held flat)": {"r²SCAN+rVV10": {"a_A": 3.307, "c_A": 4.682, "c_over_a": 1.415, "mean_u": 0.5, "least_and_most_buckling_of_a_column_A": [0.0, 0.0], "volume_per_cation_site_A3": 22.18, "by_element": {"Ga": {"coordination": 3.6, "bond_A": 1.94, "bader_charge_e": 1.71}, "Ti": {"coordination": 3.9, "bond_A": 1.95, "bader_charge_e": 2.06}, "Li": {"coordination": 3.3, "bond_A": 1.999, "bader_charge_e": 0.88}, "N": {"coordination": 3.6, "bond_A": 1.942, "bader_charge_e": -1.7}}}, "r²SCAN": {"a_A": 3.308, "c_A": 4.721}, "PBEsol": {"a_A": 3.313, "c_A": 4.696}, "LDA": {"a_A": 3.284, "c_A": 4.647}, "gap_eV": {"r²SCAN+rVV10": 1.94, "r²SCAN": 1.91, "PBEsol": 1.46, "LDA": 1.72, "HSE06": 2.76}, "last_filled_and_first_empty_levels'_shifts_from_the_wurtzite_phase_eV": {"HSE06": [0.15, 0.0]}}, "rock salt": {"search": "PET-MAD relaxed 51 starts, of which 51 kept this phase, and r²SCAN+rVV10 refined 2.", "r²SCAN+rVV10": {"a_A": 4.213, "volume_per_cation_site_A3": 18.7, "by_element": {"Ga": {"coordination": 6.0, "bond_A": 2.103, "bader_charge_e": 1.76}, "Li": {"coordination": 6.0, "bond_A": 2.212, "bader_charge_e": 0.89}, "Ti": {"coordination": 5.9, "bond_A": 2.079, "bader_charge_e": 2.11}, "N": {"coordination": 5.9, "bond_A": 2.104, "bader_charge_e": -1.76}}}, "r²SCAN": {"a_A": 4.222}, "PBEsol": {"a_A": 4.223}, "LDA": {"a_A": 4.185}, "gap_eV": {"r²SCAN+rVV10": 1.18, "r²SCAN": 1.15, "PBEsol": 0.56, "LDA": 0.58, "HSE06": 1.98}, "last_filled_and_first_empty_levels'_shifts_from_the_wurtzite_phase_eV": {"HSE06": [-0.23, -1.16]}}, "zinc blende": {"search": "PET-MAD relaxed 51 starts, of which 51 kept this phase, and r²SCAN+rVV10 refined 2.", "r²SCAN+rVV10": {"a_A": 4.495, "volume_per_cation_site_A3": 22.71, "by_element": {"Ga": {"coordination": 4.0, "bond_A": 1.944, "bader_charge_e": 1.65}, "Li": {"coordination": 4.0, "bond_A": 2.018, "bader_charge_e": 0.87}, "Ti": {"coordination": 4.0, "bond_A": 1.923, "bader_charge_e": 2.04}, "N": {"coordination": 4.0, "bond_A": 1.945, "bader_charge_e": -1.65}}}, "r²SCAN": {"a_A": 4.505}, "PBEsol": {"a_A": 4.503}, "LDA": {"a_A": 4.462}, "gap_eV": {"r²SCAN+rVV10": 1.87, "r²SCAN": 1.86, "PBEsol": 1.43, "LDA": 1.59, "HSE06": 2.75}, "last_filled_and_first_empty_levels'_shifts_from_the_wurtzite_phase_eV": {"HSE06": [-0.04, -0.21]}}}, "r²SCAN+rVV10_structure_of_the_wurtzite_phase": {"cell_A": [[9.55, 0.0, 0.0], [0.0, 11.028, 0.0], [0.0, 0.0, 10.342]], "fractional_positions": {"Ga": "0.9992 0.9996 0.0015; 0.1659 0.2501 0.0011; 0.0001 0.1665 0.2500; 0.1662 0.4182 0.2494; 0.9973 0.0004 0.5003; 0.1641 0.2518 0.5007; 0.9996 0.1662 0.7512; 0.1642 0.4169 0.7515; 0.9995 0.5009 0.0013; 0.1662 0.7488 0.0022; 0.9953 0.6680 0.2486; 0.1655 0.9145 0.2462; 0.9989 0.5008 0.4987; 0.1658 0.7467 0.4997; 0.9991 0.6669 0.7511; 0.1641 0.9151 0.7515; 0.3338 0.9987 0.0017; 0.5004 0.2488 0.0016; 0.3324 0.1674 0.2473; 0.5030 0.4189 0.2481; 0.5025 0.2511 0.4978; 0.3312 0.1667 0.7520; 0.3316 0.5015 0.0013; 0.5013 0.7494 0.0048; 0.3372 0.6683 0.2484; 0.5014 0.9128 0.2460; 0.3330 0.5008 0.4968; 0.5033 0.7459 0.4984; 0.3332 0.6697 0.7518; 0.5022 0.9155 0.7515; 0.6672 0.9995 0.0012; 0.8338 0.2509 0.0018; 0.6673 0.1667 0.2489; 0.8304 0.4183 0.2484; 0.6693 0.0002 0.4997; 0.8335 0.2510 0.4994; 0.6695 0.1650 0.7517; 0.8355 0.4160 0.7512; 0.6694 0.5025 0.0048; 0.8329 0.7499 0.0048; 0.8330 0.9128 0.2484; 0.6678 0.5038 0.4942; 0.8305 0.7484 0.4977; 0.6675 0.6693 0.7499; 0.8338 0.9158 0.7511", "Ti": "0.3335 0.9993 0.4973; 0.5004 0.4171 0.7481", "Li": "0.6670 0.6668 0.2489", "N": "0.0010 0.0012 0.1897; 0.1666 0.2509 0.1894; 0.0003 0.1667 0.4393; 0.1666 0.4167 0.4390; 0.0003 0.0002 0.6886; 0.1667 0.2503 0.6890; 0.0001 0.1666 0.9390; 0.1665 0.4164 0.9388; 0.0000 0.4996 0.1891; 0.1666 0.7484 0.1900; 0.9999 0.6667 0.4387; 0.1676 0.9169 0.4393; 0.0001 0.5001 0.6878; 0.1664 0.7499 0.6882; 0.0003 0.6663 0.9380; 0.1669 0.9165 0.9389; 0.3323 0.0011 0.1906; 0.4987 0.2491 0.1892; 0.3331 0.1661 0.4401; 0.4995 0.4163 0.4395; 0.3330 0.0000 0.6848; 0.5000 0.2498 0.6892; 0.3331 0.1660 0.9390; 0.4990 0.4163 0.9333; 0.3334 0.4995 0.1886; 0.4941 0.7531 0.1869; 0.3330 0.6667 0.4389; 0.4987 0.9178 0.4399; 0.3339 0.5001 0.6889; 0.4989 0.7508 0.6889; 0.3330 0.6665 0.9383; 0.5000 0.9175 0.9381; 0.6667 0.0007 0.1894; 0.8348 0.2487 0.1895; 0.6668 0.1667 0.4388; 0.8335 0.4162 0.4388; 0.6668 0.0002 0.6882; 0.8337 0.2497 0.6884; 0.6669 0.1671 0.9392; 0.8341 0.4166 0.9379; 0.6664 0.4923 0.1860; 0.8392 0.7533 0.1866; 0.6669 0.6671 0.4460; 0.8336 0.9170 0.4386; 0.6656 0.4981 0.6901; 0.8346 0.7507 0.6888; 0.6667 0.6669 0.9370; 0.8332 0.9175 0.9381"}}, "run_times": ["one phase's search with PET-MAD, and its r²SCAN+rVV10 relaxations in our DFT code, 6 runs (96 atoms): 118 to 321 s each on 8 vCPUs (AMD EPYC 9755, Intel Xeon).", "one route's r²SCAN+rVV10 relaxations and elastic bands in our DFT code, with starts and steps from PET-MAD (96 atoms): 983 s on 8 vCPUs (AMD EPYC 9755).", "r²SCAN+rVV10 single points in our DFT code, with a search for lower electronic states and Bader charges (96 atoms): 973 s on 8 vCPUs (AMD EPYC 9755).", "the phases, bands and saddle relaxed again in r²SCAN, in our DFT code, with steps from PET-MAD (96 atoms): 598 s on 8 vCPUs (AMD EPYC 9755).", "r²SCAN single points in our DFT code, with a search for lower electronic states (96 atoms): 420 s on 8 vCPUs (AMD EPYC 9755).", "the phases, bands and saddle relaxed again in PBEsol, in our DFT code, with steps from PET-MAD (96 atoms): 389 s on 8 vCPUs (AMD EPYC 9755).", "PBEsol single points in our DFT code, with a search for lower electronic states (96 atoms): 174 s on 8 vCPUs (AMD EPYC 9755).", "the phases, bands and saddle relaxed again in LDA, in our DFT code, with steps from PET-MAD (96 atoms): 433 s on 8 vCPUs (AMD EPYC 9755).", "LDA single points in our DFT code, with a search for lower electronic states (96 atoms): 190 s on 8 vCPUs (AMD EPYC 9755).", "HSE06 single points in our DFT code, with a search for lower electronic states (96 atoms): 59 s on one H100."]}